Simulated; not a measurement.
{"formula": "La2Rh4Ge3As", "space_group": "P-4m2", "property": "optical response and colour of a metal", "method": {"name": "r²SCAN", "program": "dft", "known_error": "In our tests on 21 metals, its reflectance near 633 nm missed the measured one by 4 percentage points in the median, but by 19 to 28 in copper, TiN and AuAl₂, and in an earlier test by 38 in VN."}, "notes": ["The spectrum is that of independent particles, without local fields or spin–orbit coupling. The free electrons' damping isn't calculated, but taken as 0.1 eV. The transitions between bands are smeared by 0.1 eV, and their lifetimes, which would smooth peaks and dips, are left out.", "A reflectance is a flat surface's at normal incidence, and the colour is that of its mirror reflection in daylight. They and ε are means over polarisations. The film is free-standing and has that mean ε, and the sunlight is AM1.5G. The sphere is far smaller than the wavelength, and a value for a range is a mean over photon energy.", "r²SCAN misplaces the f levels of La, so the transitions from or to them are unreliable.", "The lowest plasmon is taken as the first energy at which ε₁ rises through zero with an ε₂ under 2, or under 5 if that zero is sharp. The strongest peak of energy loss can lie far higher. Over 8 eV ε₁ often grazes zero, so the plasmon can be many eV wide, and another zero could have counted. Its energy hasn't been tested against measurement."], "structure": {"cell": {"a": 4.331, "c": 9.935}, "sites": [["La", "2g", 0, 0.5, 0.2584], ["Rh", "1a", 0, 0, 0], ["Rh", "1b", 0.5, 0.5, 0], ["Rh", "2g", 0, 0.5, 0.6208], ["Ge", "1c", 0.5, 0.5, 0.5], ["Ge", "2g", 0, 0.5, 0.8723], ["As", "1d", 0, 0, 0.5]], "relaxed_in": "r²SCAN", "starting_structure": "a calculated one from the Alexandria database"}, "values": {"unscreened_plasma_energy_of_free_electrons_eV": 3.75, "least_unscreened_plasma_energy_over_polarisations_eV": 2.52, "polarisation_of_plasmon_and_onset": "across c", "lowest_plasmon_eV": 15.33, "interband_onset_eV": null, "reflectance_percent": {"450 nm": 45, "550 nm": 45, "633 nm": 44, "650 nm": 46}, "permittivity_at_633_nm": {"ε1": 0.41, "ε2": 12}, "interband_ε2": {"0.5 eV": 58, "0.75 eV": 41, "1 eV": 35, "1.25 eV": 31, "1.5 eV": 19, "2 eV": 12, "3 eV": 10, "5 eV": 8.5}, "colour_CIELAB": {"L*": 73, "a*": -1, "b*": 0, "C*": 1}, "sunlight_absorbed_by_an_opaque_piece_percent": 45, "daylight_through_a_10_nm_film_percent": 33, "width_of_hyperbolic_range_eV": 0.0, "absorption_of_a_small_sphere_in_water_um2_per_um3": {"400 to 700 nm": 19, "700 to 1350 nm": 6.2}, "mean_interband_ε2_from_800_to_2500_nm": 34}, "ground_state": {"method": "r²SCAN", "program": "dft", "energy_above_hull_meV_per_atom": 63, "magnetic_order": "none"}, "notes_on_the_results": {"notes": ["The free electrons' plasma energy is 3.75 eV (4.2 across c and 2.5 along c). The plasmon is given for light polarised across c, where the crystal conducts best. That polarisation's ε₁ first rises through zero at 1.97 eV, but with an ε₂ of 12 that is too damped to count as a plasmon. The lowest zero that is sharp, or has little loss, is the plasmon at 15.33 eV.", "For light polarised across c, the ε₂ of the transitions between bands is already over 1 at 0.3 eV, the lowest energy that is looked at, so no onset is given. A clear window, in which it stays under 1 just above the plasmon, is looked for only where the plasmon lies under 5 eV.", "At 633 nm, by axis, ε is −0.16 + 12i across c and 1.5 + 11i along c. Depending on the polarisation, it reflects 45% across c and 42% along c, a contrast of 3 points.", "The absorption of a small sphere of it in water has no strong, clear peak between 0.5 and 5 eV, but rises to 51 μm² per μm³ by 5 eV. The sphere's plasmon needs ε₁ near −3.5 and a small ε₂.", "From 4.87 eV to 6.13 eV, ε₁ is negative for one polarisation and positive for another, and that is the widest of several such stretches. But to count as hyperbolic it has to be larger in size than ε₂ in both, and no such range is 0.05 eV wide. Within that stretch it comes nearest at 5.28 eV, where ε is 1.8 + 7.2i across c and −2.0 + 8.7i along c."]}, "run_times": {"this_property": ["r²SCAN single point with independent-particle optics (10 atoms, 294 k-points, 147-point k-mesh for the optics, 175 bands, k·p interpolation between the k-points): 95 s on 4 vCPUs (AMD EPYC)."]}}